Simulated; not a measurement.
{"formula": "AlSb", "space_group": "P6_3mc", "property": "Bader charges", "method": {"name": "r²SCAN+rVV10, with Bader's analysis of the density", "program": "our DFT code", "known_error": "In our tests on over 100 crystals, our DFT code's and VASP's mean charges of an element differed by 0.01 e in the median, and by about 0.3 e at most, in perchlorates, where our DFT code's match a calculation with all the electrons."}, "notes": ["A Bader charge is not an oxidation state: in a salt it's usually smaller, and in an alloy it also counts how the atoms share the space.", "Our own script averages the atoms' charges, and gives any maximum of the density on a bond between two like atoms of a non-metal or metalloid to those atoms.", "The values leave out spin–orbit coupling.", "The remaining notes are on the crystal's structure and ground state.", "The gap in r²SCAN+rVV10 is typically 20 to 30% too narrow, by our tests.", "With spin–orbit coupling a gap in r²SCAN+rVV10 is usually too narrow, so it needn't be nearer the real one than the gap without."], "values": {"mean_charges_e": {"Al": 1.81, "Sb": -1.81}, "mean_basin_volumes_Å3": {"Al": 10.1, "Sb": 48.2}}, "structure": {"cell": {"a": 4.339, "c": 7.156}, "sites": [["Al", "2b", "1/3", "2/3", 0], ["Sb", "2b", "1/3", "2/3", 0.3736]], "relaxed_in": "r²SCAN+rVV10", "starting_structure": "a calculated one from the Materials Project"}, "ground_state": {"method": "r²SCAN+rVV10", "program": "our DFT code", "energy_above_hull_meV_per_atom": 7, "magnetic_order": "none"}, "notes_on_the_results": {"notes": ["The remaining notes are on the crystal's structure and ground state.", "The crystal lies 7 meV per atom above another structure of this formula, a measured one (COD 9008832) in space group F-43m."]}, "run_times": {"this_property": ["Our DFT code, r²SCAN+rVV10 single point with Bader charges (4 atoms, 486 k-points): 10 s on 4 vCPUs (AMD EPYC)."]}}